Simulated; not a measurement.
{"formula": "Sr2Ir3PtAs4", "space_group": "P-4m2", "property": "Bader charges", "method": {"name": "r²SCAN, with Bader's analysis of the density", "program": "our DFT code", "known_error": "In our tests on over 100 crystals, our DFT code's and VASP's mean charges of an element differed by 0.01 e in the median, and by about 0.3 e at most, in perchlorates, where our DFT code's match a calculation with all the electrons."}, "notes": ["Sites are numbered by element in the order of the structure's list, and are given only where an element's atoms differ by 0.05 e or more.", "A Bader charge is not an oxidation state: in a salt it's usually smaller, and in an alloy it also counts how the atoms share the space.", "Our own script averages the atoms' charges, and gives any maximum of the density on a bond between two like atoms of a non-metal or metalloid to those atoms.", "Electrons between the atoms, as in an electride, count as an atom's unless the density has a maximum there.", "The values leave out spin–orbit coupling."], "caution": "The crystal's structure or ground state is in some doubt; see the notes after the results.", "structure": {"cell": {"a": 4.4, "c": 9.875}, "sites": [["Sr", "2g", 0, 0.5, 0.2572], ["Ir", "1a", 0, 0, 0], ["Ir", "2g", 0, 0.5, 0.6134], ["Pt", "1b", 0.5, 0.5, 0], ["As", "1c", 0.5, 0.5, 0.5], ["As", "1d", 0, 0, 0.5], ["As", "2g", 0, 0.5, 0.8634]], "relaxed_in": "r²SCAN", "starting_structure": "a calculated one from the Alexandria database"}, "values": {"mean_charges_e": {"Sr": 1.41, "Ir": -0.67, "Pt": -0.56, "As": -0.06}, "charges_of_unlike_sites_e": {"Ir1": -0.51, "Ir2": -0.75}, "mean_basin_volumes_Å3": {"Sr": 17.0, "Ir": 21.7, "Pt": 21.7, "As": 17.6}}, "ground_state": {"method": "r²SCAN", "program": "our DFT code", "energy_above_hull_meV_per_atom": 110, "magnetic_order": "antiferromagnetic", "kind_of_order_is_decided_in_this_method": false}, "notes_on_the_results": {"notes": ["The remaining notes are on the crystal's structure and ground state.", "The magnetic order is undecided, since the lowest states are too close to rank with confidence. DFT often gives a metal weak moments that the real one lacks, so this one's may not be real.", "The moments vanish in a run with spin–orbit coupling, so the magnetic order that is given may exist only without it."]}, "run_times": {"this_property": ["Our DFT code, r²SCAN single point with Bader charges (20 atoms, 256 k-points, spin-polarised): 48 s on 16 vCPUs (AMD EPYC)."]}}